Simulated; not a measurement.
{"formula": "Sc2HfRh3", "space_group": "P4/mmm", "property": "relaxed structure and formation energy", "method": {"name": "r²SCAN", "program": "dft", "known_error": "On alloys and other crystals with few anions or none in our tests, it missed measured formation enthalpies by 0.05 eV per atom and volumes by 1.5% on average. Its competing phases and elements may have used any of our builds. Put on one zero, their energies agreed within 0.13 meV per atom in nine of ten, but about one magnetic run in fifty ended in another state."}, "notes": ["A learned potential took the relaxation's first steps, and DFT finished it. No distortion of lower symmetry was looked for, except any that an order of spins or orbitals brings, so the crystal may be unstable against one.", "The values with spin–orbit coupling rest on a further run, with no atom moved. All the others leave it out.", "The hull is built from a list of measured and predicted phases of these elements, in the same method. Most of those were relaxed by a learned potential and then loosely by DFT, which in a few left the potential's cell as it was.", "In our tests the cohesive energies of 22 transition metals missed by 0.4 eV per atom on average, and a compound carries its elements' errors in proportion.", "The states at the Fermi level are averaged over about 0.1 eV.", "A label such as Rh1 counts that element's sites, in the structure's order.", "The formation energy is relative to hcp Sc (ferromagnetic in r²SCAN, unlike the real metal; the moments lower that metal by about 40 meV per Sc atom), hcp Hf and fcc Rh."], "structure": {"cell": {"a": 3.234, "c": 9.684}, "sites": [["Sc", "2g", 0, 0, 0.3367], ["Hf", "1a", 0, 0, 0], ["Rh", "1d", 0.5, 0.5, 0.5], ["Rh", "2h", 0.5, 0.5, 0.1621]], "relaxed_in": "r²SCAN", "before_relaxation": {"source": "a calculated one from the Alexandria database", "space_group": "P4/mmm", "cell": {"a": 3.279, "c": 9.567}, "sites": [["Sc", "2g", 0, 0, 0.3366], ["Hf", "1a", 0, 0, 0], ["Rh", "1d", 0.5, 0.5, 0.5], ["Rh", "2h", 0.5, 0.5, 0.162]]}}, "values": {"formation_energy_eV_per_atom": -1.021, "energy_above_hull_meV_per_atom": 11, "cohesive_energy_eV_per_atom": 6.14, "band_gap_eV": 0.0, "states_at_fermi_level_per_eV_per_atom": 0.66, "unenhanced_sommerfeld_coefficient_mJ_per_K2_per_mol_of_atoms": 1.56, "density_g_per_cm3": 9.46, "volume_Å3_per_atom": 16.88, "magnetic_order": "none", "formation_energy_with_spin_orbit_eV_per_atom": -1.022, "band_gap_with_spin_orbit_eV": 0.0, "states_at_fermi_level_with_spin_orbit_per_eV_per_atom": 0.67, "dimensions_of_bonding": 3, "is_polar": false, "nearest_neighbours_Å": {"Hf–Rh": 2.77, "Sc–Rh": 2.78}, "neighbours": {"Sc": "8 Rh (4 at 2.78 and 4 at 2.84 Å), 5 Sc (1 at 3.16 and 4 at 3.23 Å) and 1 Hf at 3.26 Å", "Hf": "8 Rh at 2.77 Å, 4 Hf at 3.23 Å and 2 Sc at 3.26 Å", "Rh1": "8 Sc at 2.78 Å and 6 Rh (4 at 3.23 and 2 at 3.27 Å)", "Rh2": "4 Hf at 2.77 Å, 4 Sc at 2.84 Å and 6 Rh (1 at 3.14, 4 at 3.23 and 1 at 3.27 Å)"}, "lowest_mixture_of_other_formulas": [{"formula": "Sc5HfRh6", "space_group": "Cmmm", "share_of_atoms": 0.8, "formation_energy_eV_per_atom": -1.053, "structure_is_from": "Alexandria"}, {"formula": "HfRh", "space_group": "Cmcm", "share_of_atoms": 0.2, "formation_energy_eV_per_atom": -0.946, "structure_is_by_analogy": true}], "energy_above_that_mixture_meV_per_atom": 11}, "notes_on_the_results": {"notes": ["Another structure of this formula, one from Alexandria in space group Cmmm, lies 2 meV per atom below the crystal, which counts as a tie, and has nearly the same volume.", "No lower state came from starting with parallel or opposed spins."]}, "run_times": {"relaxation_and_ground_state": ["The learned potential PET-MAD, first guess at the structure, which DFT may not use (6 atoms): 17 s on 4 vCPUs (AMD EPYC).", "r²SCAN single point, 14 runs: from 8 s (6 atoms, 324 k-points, light settings) to 30 s (12 atoms, 162 k-points, spin-polarised, light settings) on 4 vCPUs (AMD EPYC), summing to 3.9 min.", "r²SCAN relaxation (6 atoms, 384 k-points, 4 steps): 16 s on 4 vCPUs (AMD EPYC).", "r²SCAN single point with band energies (6 atoms, 432 k-points, bands at 205 k-points): 15 s on 4 vCPUs (AMD EPYC).", "r²SCAN single point with density of states (6 atoms, 243 k-points, 1,944-point k-mesh for the density of states): 12 s on 4 vCPUs (AMD EPYC).", "r²SCAN+SOC single point with density of states (6 atoms, 243 k-points, 1,944-point k-mesh for the density of states): 14 s on 16 vCPUs (AMD EPYC).", "Together these used 23 vCPU-minutes."]}}